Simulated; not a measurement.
{"formula": "Cd2SnAs4", "space_group": "Pnma", "property": "spin–orbit splittings at the band edges", "method": {"name": "r²SCAN with spin–orbit coupling", "program": "dft", "known_error": "In our tests on 11 semiconductors with no atom heavier than tellurium, r²SCAN's split-off energies were typically 5% under the measured ones (in Carrier and Wei, arXiv:cond-mat/0403409), while its gaps are usually too narrow, and its spin splittings have had only one test against measurement (Sakano et al., arXiv:1205.3005)."}, "notes": ["The bands, and so the gap, were made self-consistent with spin–orbit coupling, with no atom moved.", "The crystal has an inversion, which with time reversal keeps every level twofold, so no band's spins are split.", "Coordinates of k are in the reciprocal axes of the conventional cell."], "caution": "The crystal's structure or ground state is in some doubt; see the notes after the results.", "values": {"r²SCAN_gap_without_the_coupling_eV": 0.46, "r²SCAN_gap_with_the_coupling_eV": 0.46, "valence_top_at": "near k = (0, 0.21, 0.08)", "conduction_bottom_at": "near k = (0, 0, 0.31)", "valence_spin_splitting_meV": 0, "valence_spin_splitting_coefficient_α_eV_Å": 0, "conduction_spin_splitting_meV": 0, "conduction_spin_splitting_coefficient_α_eV_Å": 0}, "structure": {"cell": {"a": 7.297, "b": 7.704, "c": 12.842}, "sites": [["Cd", "8d", 0.086, 0.0305, 0.1279], ["Sn", "4c", 0.4211, 0.25, 0.9152], ["As", "4c", 0.0731, 0.25, 0.961], ["As", "4c", 0.1136, 0.25, 0.4092], ["As", "8d", 0.0575, 0.523, 0.681]], "relaxed_in": "r²SCAN+rVV10", "starting_structure": "a guess, made by putting other elements into another crystal's structure, and relaxing or resizing it with learned potentials"}, "ground_state": {"method": "r²SCAN+rVV10", "program": "dft", "energy_above_hull_meV_per_atom": 15, "magnetic_order": "none"}, "notes_on_the_results": {"notes": ["Without the coupling, neither edge is a threefold level that lies clear of the other bands, so no split-off energy is given.", "The remaining notes are on the crystal's structure and ground state.", "In r²SCAN+rVV10, a gap as narrow as this crystal's is often half the real one, or less."]}, "run_times": {"this_property": ["r²SCAN single point (28 atoms, 18 k-points): 27 s on 4 vCPUs (AMD EPYC).", "r²SCAN single point (28 atoms, 75 k-points): 22 s on 16 vCPUs (AMD EPYC).", "r²SCAN single point with band energies, 4 runs (28 atoms, 36 k-points): from 19 s (bands at 10 k-points) to 66 s (bands at 67 k-points) on 16 vCPUs (AMD EPYC), summing to 2.2 min.", "r²SCAN+SOC single point with band energies (28 atoms, 24 k-points, with a search for the band edges over many further k-points): 76 s on 16 vCPUs (AMD EPYC).", "Together these used 63 vCPU-minutes."]}}